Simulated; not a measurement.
{"formula": "HoAgTe2", "space_group": "P-42_1m", "property": "refractive index and optical absorption", "method": {"name": "r²SCAN+rVV10 by independent particles, moved to HSE06's gap, without excitons, local fields, phonons or spin–orbit coupling", "program": "our DFT code"}, "notes": ["If p, d or f levels of Te form a band edge, spin–orbit coupling mixes them, which can brighten a weak or forbidden transition, though not one that parity forbids, and can shrink the spread between polarisations. The 4f electrons of Ho are held in the core, so every transition from or to them is missing, and the real crystal can absorb light below these onsets.", "The onsets share the error of HSE06's gap. In our tests on 80 compounds of Cu or Ag, HSE06 missed the measured gap by 0.35 eV on average, and was usually too narrow.", "Coordinates of k are in the reciprocal axes of the conventional cell.", "The remaining notes are on the crystal's structure and ground state.", "Ho is calculated as trivalent, with its 4f electrons held in the core, so their moment and levels are left out. Its PAW file is pslibrary's, regenerated with an added f projector that was set by agreement with VASP.", "r²SCAN+rVV10 puts Cu's and Ag's filled d levels too high, so such a compound's gap is typically 0.6 to 1.1 eV too narrow, and can close.", "The ground state's values with spin–orbit coupling are our DFT code's without it, plus the changes that VASP finds in r²SCAN, since our DFT code can't add it with our PAW files that hold 4f electrons in the core."], "caution": "Some of these results are doubtful; see the notes after them.", "values": {"refractive_index_at_long_wavelengths": 3.08, "electronic_permittivity": 9.52, "refractive_index_at_589_nm": 3.75, "refractive_index_at_589_nm_by_polarisation": {"across c": 3.77, "along c": 3.7}, "birefringence_at_long_wavelengths": 0.088, "birefringence_at_589_nm": 0.068, "abbe_number": null, "onset_of_direct_absorption_at_1_per_μm_eV": 1.93, "onset_above_band_gap_eV": 0.52, "onset_of_direct_absorption_at_10_per_μm_eV": 2.55, "direct_absorption_at_589_nm_per_μm": 2.7, "efficiency_of_an_ideal_solar_cell_0.5_μm_thick_by_direct_absorption_percent": 19.1}, "structure": {"cell": {"a": 7.072, "c": 4.604}, "sites": [["Ag", "2a", 0, 0, 0], ["Ho", "2c", 0, 0.5, 0.1961], ["Te", "4e", 0.2028, 0.7028, 0.7096]], "relaxed_in": "r²SCAN+rVV10", "starting_structure": "a calculated one from the Materials Project"}, "ground_state": {"method": "r²SCAN+rVV10", "program": "our DFT code", "energy_above_hull_meV_per_atom": 0, "magnetic_order_without_4f_moments": "none"}, "notes_on_the_results": {"notes": ["Every transition is moved up by 0.37 eV, which makes the least direct gap 1.45 eV, as in HSE06. The band gap in HSE06 is 1.41 eV, and without phonons nothing is absorbed between the two.", "The transition across r²SCAN+rVV10's least direct gap, at a point near k = (0, 0, 0.03), is forbidden or nearly so: its Kane energy 2|p|²/m is under 0.01 eV. The first transition at that point whose mean Kane energy is 1 eV or more lies 0.53 eV higher.", "Direct absorption that is under 1 per μm, but can still matter in a thick piece, begins at the least direct gap of 1.45 eV.", "Some polarisation reaches 1 per μm at 1.81 eV, and at 2.08 eV all of them do, a spread of 0.26 eV. By axis, it is first reached at 2.08 eV across c and 1.81 eV along c.", "Up to 8 eV, the mean ε₂, smoothed, has peaks of 14 at 2.8 eV and 13 at 3.5 eV.", "Light of 589 nm lies above the direct gap, so the index there is the real part of a complex one, which we haven't tested and which can change fast with the wavelength. The mean index rises by 1.3946 from 656 to 486 nm, for an Abbe number of 2.0, which doesn't count, since the crystal absorbs at or near those wavelengths.", "Sunlight (AM1.5G) offers 32.3 mA/cm² above the band gap of 1.41 eV, of which a film 500 nm thick on a mirror, with no reflection at its front, absorbs 18.8. With only the radiative loss of a perfect absorber with that gap, a film's efficiency would be 19.1%.", "Spin–orbit coupling, which is left out, narrows the least direct gap by an estimated 0.07 eV, and may move the onsets by as much.", "The remaining notes are on the crystal's structure and ground state.", "Learned potentials relaxed some other structures of this formula and put them higher, and DFT didn't calculate them, so one may still be lower."], "on_the_method": {"known_error": "We have no test with 4f electrons held in the core, and in our tests on 54 other crystals with direct gaps over 1.2 eV, it missed the refractive index measured below the gap by 3% on average."}}, "run_times": {"this_property": ["Our DFT code, HSE06 single point with band energies (8 atoms, 64 k-points, bands at 3 k-points): 79 s on 16 vCPUs (Intel Xeon).", "Our DFT code, r²SCAN+rVV10 single point with independent-particle optics, 2 runs (8 atoms, 72 k-points): 23 s (1 k-point for the optics, 24 empty bands) and 3.0 min (52 empty bands) on 4 vCPUs (AMD EPYC).", "Together these used 34 vCPU-minutes."]}}